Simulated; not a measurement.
{"formula": "HfO2", "space_group": "P2_1/c", "property": "point defect", "of": {"defect": "Au on Hf's site"}, "method": {"name": "r²SCAN supercell at one k-point, searched from several starting structures in PBEsol, relaxed in VASP, given its energies by single points in our DFT code, corrected for its size, and set against HSE06's band edges, with VASP's changes of energy in a larger supercell of 144 atoms", "program": "VASP 6.6.1 for the supercells' structures, with our DFT code for their energies, our DFT code for the band edges and the permittivity, and pydefect 0.10.1 for the correction", "known_error": "Twenty-nine levels of Ti to Cu, nearly all in tetrahedral semiconductors, were 0.2 eV from measured ones on average, but both in gaps of over 3.5 eV were 0.8 too high; formation energies were 0.5 eV off for Schottky and Frenkel pairs, nearly all in halides, and a like calculation of neutral oxygen vacancies was 0.8 eV off; those tests had no larger supercell and no 4d or 5d guest. All those tests but the oxygen vacancies' had VASP's energies for the supercells, and not our DFT code's. The cells weren't relaxed again in our DFT code, which would usually change the energies only slightly. A capture's relaxation and emission peak are more sensitive to that."}, "notes": ["Charges from +1 to −3 were calculated, in a supercell of 72 atoms whose images lie 9.5 Å apart. There, at one mean-value k-point, away from Γ, VASP relaxed 50 defect structures with PBEsol, and then, with r²SCAN, the best at each charge that the defect held. A relaxation stops, often at its first step in the second functional, once it is predicted to gain under 4 meV more in the first or 8 meV in the second, and that gain is counted. One that runs out of steps may have up to 50 meV left. The size correction (after Kumagai and Oba) uses a static permittivity of 15 to 20 by axis.", "Where Au has a partly filled d or f shell, its levels are less sure, since r²SCAN misplaces such a shell.", "Each charge's spin was chosen at a k-point that splits degenerate levels, and in PBEsol unless another came close there, so a higher one may be the true one. Only the nearest neighbours are listed, so longer bonds may be left out. HSE06 often makes so wide a gap too narrow, by a few tenths of an eV or, in the widest, by over 2 eV, so levels may lie further from one edge or both than is given, and one just inside the true gap may be missed. The edges' error also passes into the formation energies of charged states, and of those with a shallow or localised carrier.", "Spin–orbit coupling is left out, though it is strong in the 5d shell of Au, so any level or spin that involves that shell is less sure.", "The remaining notes are on the crystal's structure and ground state.", "The gap in r²SCAN is typically 20 to 30% too narrow, by our tests."], "caution": "Some of these results are doubtful; see the notes after them.", "structure": {"cell": {"a": 5.115, "b": 5.181, "c": 5.296, "beta": 99.48}, "sites": [["Hf", "4e", 0.2238, 0.0419, 0.2918], ["O", "4e", 0.0519, 0.7424, 0.5216], ["O", "4e", 0.4302, 0.1667, 0.6556]], "relaxed_in": "r²SCAN", "starting_structure": "a measured one from the Crystallography Open Database"}, "values": {"host_band_gap_eV": 5.69, "stable_charges": null, "transition_levels": [{"charges": "+1/-1", "above_valence_band_eV": null, "below_conduction_band_eV": null}, {"charges": "-1/-2", "above_valence_band_eV": 3.34, "below_conduction_band_eV": 2.35}, {"charges": "-2/-3", "above_valence_band_eV": 3.83, "below_conduction_band_eV": 1.86}], "formation_energy_with_fermi_level_at_valence_band_top_eV": {"+1": null, "0": 3.99, "-1": 5.23, "-2": 8.58, "-3": 12.4}, "formation_energy_with_fermi_level_in_mid_gap_eV": 2.39, "growth_for_these_energies": {"favours_the_defect": "most", "chemical_potentials_from_elements_at_0_K_eV": {"Au": 0.0, "Hf": -9.21}, "in_equilibrium_with": ["elemental Au", "O₂ gas at 1000 K and 1 bar"]}, "unpaired_electrons": {"+1": 0, "-1": 0, "-2": 1, "-3": 0}, "capture_of_a_carrier": {"charge_before": -2, "captures": "hole", "zero_phonon_line_eV": 3.34, "relaxation_energy_eV": 1.07, "mean_phonon_energy_meV": 61, "huang_rhys_factor": 17.6, "classical_barrier_to_nonradiative_capture_eV": 1.2, "emission_peak_if_radiative_eV": 2.27, "emission_width_at_300_K_eV": 0.66}}, "ground_state": {"method": "r²SCAN", "program": "our DFT code", "energy_above_hull_meV_per_atom": 0, "magnetic_order": "none"}, "notes_on_the_results": {"notes": ["Aligned by the mean electrostatic potential, HSE06's valence-band top lies 0.69 eV below r²SCAN's, and its conduction-band bottom 0.45 eV above r²SCAN's, whose gap is 4.55 eV with the supercell's settings. These values leave out spin–orbit coupling, which hardly changes the ground state's gap. Unless it is said below, a deep level stays put while those edges move, so its depth changes by that edge's shift.", "The formation energies and levels are from single points in our DFT code with r²SCAN, at the same k-point, on the structures that VASP relaxed: the perfect cell's and the defect's at charges of +1, 0, −1, −2 and −3. The elements' energies are our DFT code's too, as the chemical potentials are. The structures, the spins, the orbitals that decide which states count, the changes in the larger supercell and the relaxation that follows a capture are VASP's. So are r²SCAN's own gap and band edges above, and the energy by which the perfect crystal traps a carrier, which therefore compares only roughly with the energies here.", "With r²SCAN, VASP also relaxed the states that are stable or nearly so in a larger supercell, of 144 atoms whose images lie 12.4 Å apart, and corrected them likewise. That changed their energies by +0.04 eV at +1, +0.04 eV at 0, +0.03 eV at −1, −0.01 eV at −2 and −0.01 eV at −3. The results include those changes, while the structures, the relaxation that follows a capture and any other state's energy are the first cell's. Counting from the valence-band top, the first cell alone gave (+1/−1) at 1.51 eV; (−1/−2) at 3.37 eV; (−2/−3) at 3.83 eV. Not all of that is settled.", "At a charge of −1, it has 4 O at 1.96 to 2.04 Å, where Hf had 7 O at 2.04 to 2.25 Å (of which 3 O are now 2.91 to 3.05 Å away), and lies 0.8 Å off the site. At a charge of −2, with one unpaired electron and 53% of the atoms' spin on one Au, it has 4 O at 2.05 to 2.25 Å, where Hf had 7 O at 2.04 to 2.25 Å (of which 3 O are now 2.89 to 3.03 Å away), and lies 0.7 Å off the site. At a charge of +1, it has 6 O at 1.98 to 2.10 Å, where Hf had 7 O at 2.04 to 2.25 Å (of which 1 O is now 2.85 Å away), and lies 0.3 Å off the site. At a charge of −3, it has 3 O at 2.03 to 2.25 Å, where Hf had 7 O at 2.04 to 2.25 Å (of which 4 O are now 2.62 to 3.31 Å away), and lies 1.0 Å off the site.", "At a charge of −2 the defect can capture a hole from the valence-band top, which frees 3.34 eV. The atoms then move, by 2.0 amu^½ Å in mass-weighted distance, and give 1.07 eV to phonons, so the emission peaks at 2.27 eV. Of that relaxation, 0.31 eV is the correction for the cell's size, mostly for the ions' polarisation beyond it. The motion and its forces are only those within the cell. By the forces that set off that motion, the phonons' mean energy is 61 meV, and so the Huang–Rhys factor is 18. That makes the band 0.60 eV wide at half its height in the cold, and 0.66 eV at 300 K. The two states' parabolas cross 1.2 eV up, which is the classical barrier to capture without light. Any error in HSE06's gap passes into these energies. Stiff modes rule the phonons' mean energy, so the Huang–Rhys factor is a lower bound. This isn't the light of a transition within Au's own d or f shells, which wasn't calculated. The hole is taken from its band's edge, though by this method it first traps itself in this crystal, by 0.40 eV, which would lower the zero-phonon line by as much. In our tests in GaN, this method's emission peaks were 0.15 to 0.9 eV too low.", "This method gives each carrier all of its band edge's move from r²SCAN to HSE06, or none of it, though a carrier may really take a part. Carriers that several atoms near the defect share, or that spread widely only in the larger supercell, are given none, which may leave the calculated state too low at a charge of +1 and 0. So the energy at a charge of +1 turns on that, and isn't settled. That leaves the list of stable charges and the level (+1/−1) unsettled.", "These numbers aren't settled, and are only for information. The charges that came out stable are +1, −1, −2 and −3. With the Fermi level at the valence-band top, the formation energy came out at 2.22 eV at a charge of +1. Counted from the valence-band top, the runs put the level (+1/−1) at 1.51 eV.", "O₂ is taken as no richer than at 1000 K and 1 bar, and all else is at 0 K. With the Fermi level less than 1.55 eV below the conduction-band bottom its energy is below zero, so it would form until it had pushed the Fermi level back."]}, "run_times": {"this_property": ["Our DFT code, r²SCAN single point, 7 runs: from 15 s (12 atoms, 72 k-points) to 1.9 min (72 atoms, 1 k-point, spin-polarised) on 4 vCPUs (Intel Xeon), summing to 5.7 min.", "Our DFT code, HSE06 single point with band energies (12 atoms, 40 k-points, bands at 5 k-points): 63 s on 16 vCPUs (Intel Xeon).", "Our DFT code, r²SCAN single point with band energies (12 atoms, 126 k-points, bands at 4 k-points): 15 s on 4 vCPUs (Intel Xeon).", "Our DFT code, r²SCAN DFPT Γ-point phonons, permittivity and Born charges with their ground state (12 atoms, 72 k-points, further k-points of its own for the field's response): 29 s on 16 vCPUs (Intel Xeon).", "pydefect, finite-size charge corrections, 56 runs: 1 to 4 s each on 4 vCPUs, summing to 2.0 min.", "Its runs, timed or not, include those on the perfect crystal, and any on an element, but not those behind its hull of competing phases."]}}